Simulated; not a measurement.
{"material": "amorphous SiO₂/largely crystalline HfO₂ with an oxide layer of 75% Ta and 25% Nb", "family": "dipole layers between amorphous silica and largely crystalline hafnia", "design": {"dopant": "Ta", "codopant": "Nb", "share": 25}, "added_cations_1e14_per_cm2": {"Nb": 1.81, "Ta": 5.44}, "method": "Learned potentials made this structure. NEP89 quenched the two films, and PET-MAD relaxed them, and then, with every mass set to 25 u, melted the middle of the stack at 5000 K, held it at 3200 K for 4.5 ps, cooled it to 1400 K in 9 ps and then to 100 K, and relaxed it. r²SCAN at 500 eV (PAW, Γ point, dipole correction) then relaxed it for up to 12 steps, towards 0.12 eV/Å. Atoms tagged 0 stayed where the potentials put them, and those tagged 2 moved as one body. The undoped stacks' and crystalline oxides' values were calculated beforehand in the DFT code, with the same PAW files. A threshold shift is the vacuum step of a blank, which is the same stack with a layer of HfO₂, less this stack's.", "check_against_measurements": "This method missed its check: for six elements, differences between mean shifts were 0.32 V off, where 0.25 was allowed and predicting no change gives 0.44. That supports a large change's direction, and not its size. The other quantities are unchecked. No measured shift was compared for Nb.", "limits": "There is no silicon channel, gate metal or fixed charge, and the layer was put at the interface by hand. The potentials have no explicit long-range electrostatics. PET-MAD's energies favour large dipoles more than r²SCAN's do, so it probably exaggerates differences between layers. The slab's free faces can set its gap. The melt's height is fixed by an assumed volume for each oxide, which the added thickness mostly repeats.", "note": "This is one small glass. Its step scatters from glass to glass by 0.6 to 1.2 V, depending on the layer, so only the mean of many is a prediction. A state's shares are as the DFT code divides it among the atoms, and another division would give other shares.", "zero_of_the_shifts": "The blank only adds HfO₂ to HfO₂, which should shift nothing, yet its vacuum step lies 0.26 ± 0.05 V from that of the stack with no layer, for an unknown cause. So the zero of these shifts is unsure by about that much, and those from the blank were mostly more negative than the measured ones. This layer's mean shift is negative from the blank and positive from the stack with no layer, so the calculation doesn't show which way it moves a threshold.", "threshold_shift_of_all_cells_V": {"mean": -0.196, "standard_error": 0.076, "cells": 127, "mean_from_the_stack_with_no_layer": 0.067}, "r2SCAN": {"vacuum_step_hafnia_less_silica_eV": -1.094, "slab_gap_eV": 2.879, "highest_filled_state_shares": {"O": 0.94, "Si": 0.0, "Hf": 0.06, "Ta": 0.0, "Nb": 0.0}, "lowest_empty_state_shares": {"O": 0.32, "Si": 0.01, "Hf": 0.01, "Ta": 0.21, "Nb": 0.46}, "threshold_shift_V": -0.514, "largest_force_left_eV_per_angstrom": 0.091, "dopants": {"Nb": {"effective_coordination_number": 4.34, "oxygen_bond_angstrom": 1.9, "share_of_its_oxygens_on_Si": 0.2, "share_of_its_oxygens_on_Hf": 0.5}, "Ta": {"effective_coordination_number": 4.91, "oxygen_bond_angstrom": 1.923, "share_of_its_oxygens_on_Si": 0.41, "share_of_its_oxygens_on_Hf": 0.33}}, "Si_O_Si_bridges": 41, "oxygens_on_one_Si": 14, "O_O_bonds": 0}, "structure_from_the_learned_potentials": {"cell_angstrom": [10.5, 10.5, 30.0], "elements": "O O O Si O Si O Si O O O Si Si O Si O Si O O Si O O O Si Si O O O Si Si O Si O Si O Si O Si O Si O O Si O Si O O O O Si O O O O O O O O O O Si O Si O Si O O O O O Si O Hf Hf O Hf O O O O O O Hf O Hf Hf O Hf O Hf O O O O O Hf Hf Hf O O Hf O Hf O O O O Hf Hf O O O Hf O O O Hf O O Hf O O O Hf O O O O O O Hf O Hf O O O Hf O O Hf O O Hf O O O O O O O Ta O Ta Ta O O Ta O Ta O Ta O O O Nb O O Nb O O O O", "tags": "1110100110100011111010010000001110010101011001001011010100111100100011102221121221221211112211121112121211212121221211222122212121112122121212211111111111111111111111111111", "positions_angstrom": [[2.642, 5.871, 10.119], [4.022, 1.24, 12.036], [4.552, 0.04, 9.873], [3.048, 6.274, 8.611], [5.658, 5.59, 9.78], [3.704, 4.766, 6.145], [3.866, 1.414, 7.656], [3.543, 10.487, 11.136], [9.129, 0.427, 14.949], [5.513, 8.206, 5.531], [6.927, 5.36, 11.981], [8.765, 9.824, 6.463], [5.03, 0.634, 8.472], [2.208, 0.648, 5.707], [0.167, 0.698, 15.431], [3.394, 8.948, 15.319], [5.614, 7.104, 9.156], [8.34, 8.612, 11.262], [8.493, 1.464, 9.978], [8.962, 6.721, 6.654], [5.725, 5.82, 14.089], [8.94, 5.704, 7.934], [10.147, 10.12, 5.619], [2.385, 4.909, 11.37], [7.987, 1.631, 8.45], [7.657, 6.452, 5.684], [0.04, 3.918, 9.091], [5.44, 9.821, 7.581], [5.764, 9.775, 5.974], [8.961, 4.293, 8.731], [3.344, 9.29, 12.313], [6.768, 8.884, 11.492], [0.792, 1.516, 9.226], [3.611, 1.467, 6.055], [2.461, 5.691, 5.542], [6.917, 6.455, 13.137], [8.666, 0.412, 7.653], [8.997, 1.647, 11.505], [1.766, 6.825, 7.789], [0.99, 10.406, 9.235], [6.324, 6.992, 7.728], [8.033, 4.365, 10.016], [4.613, 4.646, 13.728], [6.371, 1.542, 8.523], [6.106, 6.777, 6.122], [9.637, 0.258, 12.069], [8.414, 3.063, 7.801], [5.112, 5.533, 5.719], [2.145, 10.273, 10.366], [1.471, 6.856, 6.18], [6.139, 8.223, 10.159], [10.313, 9.5, 9.869], [4.819, 0.511, 5.379], [3.599, 4.974, 12.455], [8.879, 8.308, 7.059], [5.862, 3.125, 10.939], [3.632, 4.993, 7.766], [3.628, 3.132, 5.733], [0.962, 5.493, 12.05], [10.242, 2.682, 11.435], [9.763, 9.313, 11.366], [6.363, 7.934, 12.763], [1.202, 9.896, 6.125], [1.726, 8.403, 5.646], [6.558, 4.555, 10.652], [1.096, 9.805, 7.73], [4.09, 7.516, 8.809], [7.354, 10.024, 5.646], [5.364, 3.241, 13.519], [2.079, 3.433, 10.761], [0.69, 2.864, 10.127], [10.402, 6.494, 5.913], [4.12, 9.397, 24.187], [9.377, 9.392, 24.199], [5.267, 0.644, 24.621], [3.028, 9.216, 20.536], [1.518, 4.29, 16.731], [0.34, 2.392, 22.803], [6.142, 0.829, 14.231], [5.592, 5.896, 22.802], [5.263, 4.146, 24.616], [4.157, 7.626, 21.25], [4.116, 5.893, 24.187], [8.123, 2.392, 22.616], [5.842, 0.474, 18.805], [1.458, 0.644, 23.085], [4.924, 5.606, 20.185], [7.5, 4.332, 17.083], [9.996, 9.728, 19.569], [8.203, 5.826, 20.549], [0.343, 9.394, 22.804], [8.118, 5.895, 22.616], [1.802, 0.34, 20.779], [7.2, 8.971, 18.816], [9.61, 4.307, 17.614], [1.453, 7.642, 23.081], [5.32, 3.876, 19.258], [2.871, 5.997, 20.435], [7.008, 7.633, 21.041], [2.827, 0.648, 24.56], [0.914, 0.7, 18.933], [0.02, 7.638, 24.614], [0.417, 7.845, 19.036], [5.262, 7.644, 24.618], [4.935, 9.614, 19.955], [7.372, 0.665, 20.521], [8.081, 0.644, 24.578], [5.488, 7.523, 19.679], [4.117, 2.393, 24.189], [1.703, 4.336, 20.919], [2.866, 5.89, 22.598], [7.814, 2.131, 12.458], [1.454, 4.142, 23.082], [2.872, 9.405, 22.599], [3.323, 4.549, 18.728], [5.598, 9.397, 22.808], [8.298, 2.586, 20.426], [5.387, 4.344, 17.242], [2.823, 4.145, 24.555], [9.375, 2.389, 24.199], [0.338, 5.891, 22.799], [9.422, 7.407, 20.345], [8.077, 7.644, 24.573], [6.708, 4.144, 23.098], [0.02, 4.141, 24.617], [6.89, 4.119, 20.96], [2.87, 2.392, 22.598], [1.134, 10.339, 14.396], [2.824, 7.646, 24.55], [1.144, 6.003, 18.964], [8.336, 9.256, 20.475], [7.24, 6.122, 18.744], [9.372, 5.89, 24.198], [0.354, 0.361, 16.956], [8.077, 4.143, 24.572], [8.127, 9.402, 22.617], [0.744, 3.934, 19.172], [0.024, 0.641, 24.619], [1.579, 7.724, 20.877], [6.712, 0.645, 23.102], [4.462, 10.243, 17.452], [5.597, 2.394, 22.809], [6.707, 7.645, 23.099], [9.45, 7.751, 17.546], [1.439, 7.351, 14.203], [0.462, 2.266, 15.109], [3.033, 6.713, 16.596], [9.989, 2.032, 19.59], [7.269, 3.112, 18.719], [8.557, 6.63, 13.418], [10.48, 6.557, 13.224], [1.97, 9.285, 18.479], [5.886, 1.789, 12.408], [3.715, 8.546, 17.274], [0.168, 8.314, 12.296], [4.861, 1.994, 19.485], [7.342, 0.237, 15.468], [6.395, 10.42, 11.745], [10.281, 3.865, 15.845], [6.984, 0.934, 17.118], [3.288, 4.933, 16.826], [7.272, 8.895, 15.791], [1.781, 2.383, 18.551], [7.625, 6.127, 16.174], [7.643, 7.635, 17.215], [5.423, 7.727, 17.487], [3.684, 4.459, 15.028], [2.295, 8.994, 13.876], [9.478, 4.35, 20.37], [10.435, 5.246, 14.626], [8.416, 3.4, 15.599], [3.475, 7.555, 18.978]]}, "structure_after_r2SCAN": {"cell_angstrom": [10.5, 10.5, 30.0], "elements": "O O O Si O Si O Si O O O Si Si O Si O Si O O Si O O O Si Si O O O Si Si O Si O Si O Si O Si O Si O O Si O Si O O O O Si O O O O O O O O O O Si O Si O Si O O O O O Si O Hf Hf O Hf O O O O O O Hf O Hf Hf O Hf O Hf O O O O O Hf Hf Hf O O Hf O Hf O O O O Hf Hf O O O Hf O O O Hf O O Hf O O O Hf O O O O O O Hf O Hf O O O Hf O O Hf O O Hf O O O O O O O Ta O Ta Ta O O Ta O Ta O Ta O O O Nb O O Nb O O O O", "tags": "1110100110100011111010010000001110010101011001001011010100111100100011102221121221221211112211121112121211212121221211222122212121112122121212211111111111111111111111111111", "positions_angstrom": [[2.632, 5.883, 10.12], [4.001, 1.267, 12.016], [4.547, 0.049, 9.874], [3.048, 6.274, 8.611], [5.662, 5.612, 9.797], [3.704, 4.766, 6.145], [3.866, 1.414, 7.656], [3.533, 10.492, 11.14], [9.11, 0.606, 15.005], [5.513, 8.206, 5.531], [6.925, 5.346, 12.001], [8.765, 9.824, 6.463], [5.03, 0.634, 8.472], [2.208, 0.648, 5.707], [0.156, 0.839, 15.478], [3.319, 9.087, 15.378], [5.616, 7.115, 9.157], [8.326, 8.647, 11.279], [8.486, 1.471, 9.978], [8.962, 6.721, 6.654], [5.709, 5.844, 14.096], [8.94, 5.704, 7.934], [10.147, 10.12, 5.619], [2.361, 4.952, 11.392], [7.987, 1.631, 8.45], [7.657, 6.452, 5.684], [0.04, 3.918, 9.091], [5.44, 9.821, 7.581], [5.764, 9.775, 5.974], [8.961, 4.293, 8.731], [3.308, 9.338, 12.362], [6.748, 8.901, 11.494], [0.818, 1.524, 9.264], [3.611, 1.467, 6.055], [2.461, 5.691, 5.542], [6.901, 6.463, 13.137], [8.666, 0.412, 7.653], [8.976, 1.675, 11.506], [1.766, 6.825, 7.789], [0.992, 10.408, 9.237], [6.324, 6.992, 7.728], [8.028, 4.373, 10.014], [4.571, 4.692, 13.759], [6.371, 1.542, 8.523], [6.106, 6.777, 6.122], [9.618, 0.291, 12.074], [8.414, 3.063, 7.801], [5.112, 5.533, 5.719], [2.153, 10.236, 10.353], [1.471, 6.856, 6.18], [6.147, 8.25, 10.14], [10.294, 9.529, 9.867], [4.819, 0.511, 5.379], [3.558, 5.042, 12.49], [8.879, 8.308, 7.059], [5.848, 3.138, 10.931], [3.632, 4.993, 7.766], [3.628, 3.132, 5.733], [0.954, 5.558, 12.072], [10.217, 2.712, 11.438], [9.748, 9.35, 11.367], [6.333, 7.929, 12.739], [1.202, 9.896, 6.125], [1.726, 8.403, 5.646], [6.555, 4.564, 10.657], [1.096, 9.805, 7.73], [4.09, 7.516, 8.809], [7.354, 10.024, 5.646], [5.291, 3.281, 13.506], [2.058, 3.468, 10.803], [0.687, 2.882, 10.147], [10.402, 6.494, 5.913], [4.104, 9.555, 24.245], [9.361, 9.55, 24.257], [5.251, 0.802, 24.679], [3.016, 9.375, 20.603], [1.514, 4.446, 16.806], [0.325, 2.55, 22.86], [6.117, 0.933, 14.25], [5.576, 6.054, 22.86], [5.247, 4.305, 24.674], [4.138, 7.783, 21.311], [4.1, 6.052, 24.244], [8.107, 2.55, 22.674], [5.835, 0.614, 18.853], [1.442, 0.802, 23.142], [4.916, 5.768, 20.241], [7.51, 4.496, 17.135], [9.984, 9.882, 19.64], [8.193, 5.981, 20.613], [0.328, 9.552, 22.862], [8.102, 6.054, 22.673], [1.786, 0.495, 20.819], [7.196, 9.132, 18.87], [9.605, 4.478, 17.672], [1.437, 7.801, 23.138], [5.324, 4.028, 19.326], [2.862, 6.157, 20.495], [6.993, 7.785, 21.098], [2.811, 0.807, 24.618], [0.892, 0.856, 18.984], [0.004, 7.796, 24.672], [0.395, 7.996, 19.093], [5.246, 7.802, 24.676], [4.919, 9.767, 20.01], [7.372, 0.819, 20.561], [8.065, 0.802, 24.636], [5.476, 7.678, 19.734], [4.101, 2.552, 24.247], [1.693, 4.49, 20.97], [2.85, 6.048, 22.655], [7.786, 2.155, 12.452], [1.438, 4.3, 23.14], [2.856, 9.563, 22.657], [3.327, 4.693, 18.786], [5.582, 9.555, 22.865], [8.289, 2.743, 20.482], [5.393, 4.49, 17.306], [2.807, 4.303, 24.613], [9.359, 2.548, 24.257], [0.322, 6.049, 22.857], [9.408, 7.557, 20.401], [8.062, 7.803, 24.63], [6.692, 4.303, 23.156], [0.004, 4.299, 24.674], [6.871, 4.279, 21.012], [2.854, 2.55, 22.656], [1.085, 10.458, 14.423], [2.808, 7.804, 24.608], [1.133, 6.161, 19.021], [8.322, 9.408, 20.536], [7.252, 6.282, 18.797], [9.356, 6.048, 24.256], [0.355, 0.487, 17.001], [8.061, 4.301, 24.63], [8.111, 9.56, 22.674], [0.729, 4.09, 19.231], [0.008, 0.799, 24.677], [1.565, 7.886, 20.928], [6.696, 0.803, 23.159], [4.459, 10.372, 17.498], [5.581, 2.552, 22.866], [6.691, 7.803, 23.157], [9.423, 7.916, 17.604], [1.374, 7.46, 14.269], [0.479, 2.406, 15.181], [3.086, 6.829, 16.642], [9.967, 2.192, 19.624], [7.27, 3.28, 18.78], [8.537, 6.673, 13.422], [10.464, 6.631, 13.236], [1.96, 9.422, 18.512], [5.854, 1.821, 12.423], [3.686, 8.684, 17.339], [0.174, 8.375, 12.299], [4.871, 2.142, 19.537], [7.324, 0.4, 15.517], [6.357, 10.43, 11.764], [10.298, 4.004, 15.911], [6.958, 1.105, 17.159], [3.312, 5.049, 16.883], [7.268, 9.063, 15.844], [1.763, 2.535, 18.597], [7.602, 6.285, 16.21], [7.615, 7.792, 17.263], [5.42, 7.877, 17.551], [3.667, 4.529, 15.08], [2.238, 9.096, 13.923], [9.464, 4.502, 20.447], [10.442, 5.354, 14.665], [8.421, 3.542, 15.668], [3.467, 7.704, 19.038]]}, "run_times": ["melt and quench of 2 cells with the learned potential PET-MAD, 64 runs (172 atoms): 3,466 to 6,627 s each on 4 vCPUs (AMD EPYC, Intel Xeon).", "r²SCAN relaxation, 128 runs (172 atoms): 137 to 808 s each on 16 vCPUs (AMD EPYC, Intel Xeon).", "HSE06 single point, 4 runs (172 atoms): 474 to 618 s each on 16 vCPUs (AMD EPYC)."]}